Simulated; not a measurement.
{"formula": "PbGe(PO4)2", "space_group": "C2/c", "property": "refractive index and optical absorption", "method": {"name": "r²SCAN by independent particles, moved to HSE06's gap, without excitons, local fields, phonons or spin–orbit coupling", "program": "dft", "known_error": "In our tests on 54 crystals with direct gaps over 1.2 eV, it missed the refractive index measured below the gap by 3% on average, while Abbe numbers were about a quarter too high, and absorption near the edge was often only half the measured."}, "notes": ["If p, d or f levels of Pb form a band edge, spin–orbit coupling mixes them, which can brighten a weak or forbidden transition, though not one that parity forbids, and can shrink the spread between polarisations.", "The onsets share the error of HSE06's gap. In our tests on 56 compounds of Tl, Pb or Bi, HSE06 without spin–orbit coupling missed the measured gap by 0.5 eV on average, and was usually too wide.", "Coordinates of k are in the reciprocal axes of the conventional cell.", "The remaining notes are on the crystal's structure and ground state.", "The gap in r²SCAN is typically 20 to 30% too narrow, by our tests.", "With spin–orbit coupling a gap in r²SCAN is usually too narrow, so it needn't be nearer the real one than the gap without."], "caution": "Some of these results are doubtful; see the notes after them.", "values": {"refractive_index_at_long_wavelengths": 1.77, "electronic_permittivity": 3.15, "refractive_index_at_589_nm": 1.8, "refractive_index_at_589_nm_by_polarisation": {"at 3° from c": 1.78, "along b": 1.79, "nearly perpendicular to the bc plane": 1.82}, "birefringence_at_long_wavelengths": 0.031, "birefringence_at_589_nm": 0.032, "abbe_number": 50, "onset_of_direct_absorption_at_1_per_μm_eV": 6.38, "onset_above_band_gap_eV": 0.49, "onset_of_direct_absorption_at_10_per_μm_eV": 6.63, "direct_absorption_at_589_nm_per_μm": 0, "efficiency_of_an_ideal_solar_cell_0.5_μm_thick_by_direct_absorption_percent": 0.0}, "structure": {"cell": {"a": 16.518, "b": 5.065, "c": 7.979, "beta": 115.11}, "sites": [["Pb", "4e", 0, 0.673, 0.25], ["Ge", "4c", 0.25, 0.25, 0], ["P", "8f", 0.1494, 0.2395, 0.2649], ["O", "8f", 0.0554, 0.2852, 0.1173], ["O", "8f", 0.1515, 0.0272, 0.8641], ["O", "8f", 0.1694, 0.4643, 0.4105], ["O", "8f", 0.2234, 0.2309, 0.1996]], "relaxed_in": "r²SCAN", "starting_structure": "a calculated one from the Materials Cloud three-dimensional crystals database, as copied in the data set Massive Atomic Diversity"}, "ground_state": {"method": "r²SCAN", "program": "dft", "energy_above_hull_meV_per_atom": 0, "magnetic_order": "none"}, "notes_on_the_results": {"notes": ["Every transition is moved up by 1.00 eV, which makes the least direct gap 5.89 eV, as in HSE06. That is also its band gap.", "The transition across r²SCAN's least direct gap, at the zone-boundary point k = (1, 0, 0), is forbidden or nearly so: its Kane energy 2|p|²/m is under 0.01 eV. The first transition at that point whose mean Kane energy is 1 eV or more lies 0.71 eV higher.", "Direct absorption that is under 1 per μm, but can still matter in a thick piece, begins at the least direct gap of 5.89 eV.", "Some polarisation reaches 1 per μm at 6.35 eV, and at 6.55 eV all of them do, a spread of 0.20 eV. The first polarisation lies at 8° from c and the last along b, 90° apart.", "Up to 13 eV, the mean ε₂, smoothed, has a peak of 4.2 at 8.3 eV.", "Spin–orbit coupling, which is left out, narrows the least direct gap by 0.47 eV, and may move the onsets by as much."]}, "run_times": {"this_property": ["HSE06 single point with band energies (24 atoms, 16 k-points, bands at 4 k-points): 21 s on 16 vCPUs (AMD EPYC).", "r²SCAN single point with independent-particle optics, 2 runs (24 atoms, 60 k-points): 26 s (1 k-point for the optics, 44 empty bands) and 12 min (68 empty bands) on 4 vCPUs (AMD EPYC).", "Together these used 54 vCPU-minutes."]}}